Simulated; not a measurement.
{"series": "Exchange of hydroxide, oxide or water for C₂H₄O₃, to give M(VI) with 1 × glycolate, at a net charge of −1", "what_changes": "the element M", "about": "These values are gathered from the members' own records, and the series may have further members that aren't given here. A pair of members is compared in the methods that have both. The methods disagree on it if two put it in opposite orders, each by more than any stated margin, and it's otherwise too close to tell if one is within that margin. Signs are counted likewise. A percentage is null where the mean size is within the margin. Agreement between methods doesn't show that they're right.", "quantities": [{"quantity": "log₁₀ K of exchange, with 12 outer waters", "methods_and_checks": ["Single points in def2-TZVPD and SMD water, with any CCSD(T) in a local approximation (DLPNO) and near its basis limit, on B3LYP-D4's structures and vibrations of the lowest forms that a learned potential proposed, at 25 °C. Any CCSD(T) has ωB97M-V's outer waters. All methods share their arrangements, which scatter by about 6 kJ/mol a solute, so small differences between members may be chance. We found too few measured constants of this sort to check it. As a rough guide, this is the check of our binding constants. Against 553 binding constants that were measured, or follow from measured constants, ωB97M-V's values with 12 outer waters were 2.5 powers of ten off on average (50% of their mean size), with a mean error of +1.8.", {"for": ["Mo"], "about": "The local approximation can err more for a metal's oxo ions than for other species. On seven such reactions it was within 0.04 eV of canonical CCSD(T) for four, and off by 1.0, 2.2 and 2.3 powers of ten for the rest, the last being for HMnO₄'s pKa with no outer waters, which it puts at −2.0 against the canonical −4.3 (about 50% off)."}], "members": [{"member": "Mo", "note": "[MoO₃(OH)]⁻ + C₂H₄O₃ ⇌ [MoO₂(C₂H₂O₃)(OH)(H₂O)]⁻.", "ωB97M-V": 5.7, "PBE0-D3(BJ)": 2.6, "r²SCAN-D4": 5.1, "CCSD(T)": 5.3}, {"member": "W", "note": "[WO₃(OH)]⁻ + C₂H₄O₃ ⇌ [WO₂(C₂H₂O₃)(OH)(H₂O)]⁻.", "ωB97M-V": 7.8, "PBE0-D3(BJ)": 5.3, "r²SCAN-D4": 7.3}], "agreement": {"margin": 0.5, "all methods": {"on_each_member's_sign": {"agree": 2, "disagree": 0}, "on_each_pair's_order": {"agree": 1, "disagree": 0}}, "PBE0-D3(BJ) against ωB97M-V": {"on_each_member's_sign": {"agree": 2, "disagree": 0}, "on_each_pair's_order": {"agree": 1, "disagree": 0}, "mean_difference": -2.8, "mean_absolute_difference_as_percent_of_the_mean_size": 41.5, "mean_absolute_difference_in_changes_between_members_as_percent_of_their_mean_size": 28.6}, "r²SCAN-D4 against ωB97M-V": {"on_each_member's_sign": {"agree": 2, "disagree": 0}, "on_each_pair's_order": {"agree": 1, "disagree": 0}, "mean_difference": -0.55, "mean_absolute_difference_as_percent_of_the_mean_size": 8.1, "mean_absolute_difference_in_changes_between_members_as_percent_of_their_mean_size": 4.8}}}, {"quantity": "log₁₀ K of exchange, with no outer waters", "methods_and_checks": ["Single points in def2-TZVPD and SMD water, with any CCSD(T) in a local approximation (DLPNO) and near its basis limit, on B3LYP-D4's structures and vibrations of the lowest forms that a learned potential proposed, at 25 °C. Each species' form was chosen by ωB97M-V, allowing for outer waters, and so needn't be its lowest without them, or in another method. We found too few measured constants of this sort to check it. As a rough guide, this is the check of our binding constants. Against 553 binding constants that were measured, or follow from measured constants, ωB97M-V's values with no outer waters were 9.3 powers of ten off on average (185% of their mean size), with a mean error of +9.3.", "The local approximation can err more for a metal's oxo ions than for other species. On seven such reactions it was within 0.04 eV of canonical CCSD(T) for four, and off by 1.0, 2.2 and 2.3 powers of ten for the rest, the last being for HMnO₄'s pKa with no outer waters, which it puts at −2.0 against the canonical −4.3 (about 50% off)."], "members": [{"member": "Mo", "note": "[MoO₃(OH)]⁻ + C₂H₄O₃ ⇌ [MoO₂(C₂H₂O₃)(OH)(H₂O)]⁻.", "ωB97M-V": 1.7, "PBE0-D3(BJ)": 0.7, "r²SCAN-D4": 3.0, "LC-ωPBE-D3(BJ)": 1.5, "CCSD(T)": 1.4}, {"member": "W", "note": "[WO₃(OH)]⁻ + C₂H₄O₃ ⇌ [WO₂(C₂H₂O₃)(OH)]⁻ + H₂O.", "ωB97M-V": 6.2, "PBE0-D3(BJ)": 5.9, "r²SCAN-D4": 6.8, "LC-ωPBE-D3(BJ)": 6.7, "CCSD(T)": 5.4}], "agreement": {"margin": 0.5, "all methods": {"on_each_member's_sign": {"agree": 2, "disagree": 0}, "on_each_pair's_order": {"agree": 1, "disagree": 0}}, "PBE0-D3(BJ) against ωB97M-V": {"on_each_member's_sign": {"agree": 2, "disagree": 0}, "on_each_pair's_order": {"agree": 1, "disagree": 0}, "mean_difference": -0.65, "mean_absolute_difference_as_percent_of_the_mean_size": 16.5, "mean_absolute_difference_in_changes_between_members_as_percent_of_their_mean_size": 15.6}, "r²SCAN-D4 against ωB97M-V": {"on_each_member's_sign": {"agree": 2, "disagree": 0}, "on_each_pair's_order": {"agree": 1, "disagree": 0}, "mean_difference": 0.95, "mean_absolute_difference_as_percent_of_the_mean_size": 24.1, "mean_absolute_difference_in_changes_between_members_as_percent_of_their_mean_size": 15.6}, "LC-ωPBE-D3(BJ) against ωB97M-V": {"on_each_member's_sign": {"agree": 2, "disagree": 0}, "on_each_pair's_order": {"agree": 1, "disagree": 0}, "mean_difference": 0.15, "mean_absolute_difference_as_percent_of_the_mean_size": 8.9, "mean_absolute_difference_in_changes_between_members_as_percent_of_their_mean_size": 15.6}, "CCSD(T) against ωB97M-V": {"on_each_member's_sign": {"agree": 2, "disagree": 0}, "on_each_pair's_order": {"agree": 1, "disagree": 0}, "mean_difference": -0.55, "mean_absolute_difference_as_percent_of_the_mean_size": 13.9, "mean_absolute_difference_in_changes_between_members_as_percent_of_their_mean_size": 11.1}}}, {"quantity": "the product's shortest bond from the centre to that ligand, in Å", "methods_and_checks": ["B3LYP-D4 in C-PCM water, with no outer waters. Each species' form was chosen by ωB97M-V, allowing for outer waters, and so needn't be its lowest without them, or in another method."], "members": [{"member": "Mo", "note": "In [MoO₂(C₂H₂O₃)(OH)(H₂O)]⁻.", "B3LYP-D4": 1.936}, {"member": "W", "note": "In [WO₂(C₂H₂O₃)(OH)]⁻.", "B3LYP-D4": 1.946}]}]}